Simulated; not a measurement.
{"formula": "SnGeF6", "space_group": "C2/m", "property": "electric field gradients and quadrupole couplings", "method": {"name": "r²SCAN", "program": "dft", "known_error": "In our tests on 74 crystals, 83 quadrupole couplings of various elements lay typically 10% from the measured ones, and within 25% four times in five, though small ones can be far off."}, "notes": ["The gradients are for atoms at rest. Vzz is the tensor's principal value of largest size. A coupling is the size of eQVzz/h, for the isotope's tabulated quadrupole moment Q (Stone, IAEA, INDC(NDS)-0833, 2021). A site's number counts its element's sites in the structure's order.", "Spin–orbit coupling is left out, which can move the gradients at and beside Sn. In our tests it moved some heavy elements' by next to nothing, and Bi's in Bi₂Se₃ by over half.", "The remaining notes are on the crystal's structure and ground state.", "The gap of a halide in r²SCAN is typically 25 to 35% too narrow, by our tests."], "structure": {"cell": {"a": 6.74, "b": 6.614, "c": 5.008, "beta": 109.04}, "sites": [["Sn", "2a", 0, 0, 0], ["Ge", "2d", 0, 0.5, 0.5], ["F", "4i", 0.2358, 0, 0.5089], ["F", "8j", 0.0808, 0.3108, 0.7749]], "relaxed_in": "r²SCAN", "starting_structure": "a calculated one from the Open Quantum Materials Database"}, "values": {"sites": {"Sn": {"Vzz_1e21_V_per_m2": 7.01, "asymmetry": 0.12}, "Ge": {"Vzz_1e21_V_per_m2": -2.08, "asymmetry": 0.32, "Vzz_axis": "at 18° to its shortest bond (to F)", "isotope": "73Ge", "quadrupole_coupling_size_MHz": 9.85, "highest_NQR_line_MHz": 1.63}, "F1": {"Vzz_1e21_V_per_m2": 13.1, "asymmetry": 0.42}, "F2": {"Vzz_1e21_V_per_m2": 14.3, "asymmetry": 0.29}}}, "ground_state": {"method": "r²SCAN", "program": "dft", "energy_above_hull_meV_per_atom": 38, "magnetic_order": "none"}, "notes_on_the_results": {"notes": ["By Löwdin's projections, Ge's p orbital along the axis of Vzz holds 0.47 electrons, and the two across it 0.46 each on average. These counts move charge from anions to cations, so they compare only between sites with like neighbours, and to about 0.03 electron. In our tests an imbalance of under 0.2 electron followed the gradient poorly.", "The remaining notes are on the crystal's structure and ground state.", "The crystal lies 38 meV per atom above another structure of this formula, one from Alexandria in space group C2/c."]}, "run_times": {"this_property": ["r²SCAN single point with electric field gradients (8 atoms, 360 k-points): 11 s on 4 vCPUs (AMD EPYC).", "r²SCAN single point (8 atoms, 360 k-points): 14 s on 4 vCPUs (AMD EPYC).", "Together these used 1.7 vCPU-minutes."]}}